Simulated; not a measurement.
{"formula": "Sr2CuAg3Sn4", "space_group": "P-4m2", "property": "electric field gradients and quadrupole couplings", "method": {"name": "r²SCAN", "program": "dft", "known_error": "In our tests on 74 crystals, 83 quadrupole couplings of various elements lay typically 10% from the measured ones, and within 25% four times in five, though small ones can be far off."}, "notes": ["Spin–orbit coupling is left out, which can move the gradients at and beside Sn. In our tests it moved some heavy elements' by next to nothing, and Bi's in Bi₂Se₃ by over half."], "caution": "Some of these results are doubtful; see the notes after them.", "values": {"sites": null}, "structure": {"cell": {"a": 4.645, "c": 11.491}, "sites": [["Sr", "2g", 0, 0.5, 0.2369], ["Cu", "1a", 0, 0, 0], ["Ag", "1b", 0.5, 0.5, 0], ["Ag", "2g", 0, 0.5, 0.6432], ["Sn", "1c", 0.5, 0.5, 0.5], ["Sn", "1d", 0, 0, 0.5], ["Sn", "2g", 0, 0.5, 0.8792]], "relaxed_in": "r²SCAN", "starting_structure": "a calculated one from the Alexandria database"}, "ground_state": {"method": "r²SCAN", "program": "dft", "energy_above_hull_meV_per_atom": 39, "magnetic_order": "none"}, "notes_on_the_results": {"notes": ["The gradients are for atoms at rest. Vzz is the tensor's principal value of largest size, in 10²¹ V/m², and η its asymmetry. C_Q is the size of eQVzz/h, for ⁶³Cu, which has spin 3/2 and Q = −220 mb (Stone, IAEA, INDC(NDS)-0833, 2021). A site's number counts its element's sites in the structure's order. None is given as a value, since a gradient at Cu didn't settle.", "The gradient at Cu didn't settle, since its Vzz of about −0.43 changes by 0.14 on a coarser mesh of k-points.", "Vzz at other sites: Sr +1.87, Ag1 −0.17, Ag2 −2.66, Sn1 −13.4, Sn2 −13.8, Sn3 +2.38. Vzz at Ag1 is unsure, since it changes much with the k-points.", "At another element's site that isn't called unsure, a coarser mesh of k-points may change the gradient by up to a quarter, or by 0.04 × 10²¹ V/m² where it is small."]}, "run_times": {"this_property": ["r²SCAN single point with electric field gradients, 2 runs (10 atoms): 17 s (768 k-points) and 34 s (1,620 k-points) on 16 vCPUs (AMD EPYC)."]}}